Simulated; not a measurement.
{"formula": "FeRu5Al6", "space_group": "Immm", "property": "electric field gradients and quadrupole couplings", "method": {"name": "r²SCAN", "program": "dft", "known_error": "In our tests on 74 crystals, none a known magnet or with a U, 83 quadrupole couplings lay typically 10% from the measured ones, but small ones can be far off, and in four salts with nearly degenerate d orbitals Fe's Mössbauer splittings were mostly 1.6 to 3 times too large."}, "notes": ["The gradients are for atoms at rest. Vzz is the tensor's principal value of largest size. A coupling is the size of eQVzz/h, for the isotope's tabulated quadrupole moment Q (Stone, IAEA, INDC(NDS)-0833, 2021). A site's number counts its element's sites in the structure's order.", "The gradients are those of the magnetic state, whose order, uneven filling of the orbitals or slight distortion can give a site a gradient or an asymmetry that the structure's symmetry forbids. Where it makes a site's atoms differ, the largest is given. An NQR line leaves out the hyperfine field of that order, which would split it.", "The remaining notes are on the crystal's structure and ground state.", "r²SCAN can give a metal moments that are too large, or that the real one lacks, and can choose the wrong order."], "caution": "Some of these results are doubtful; see the notes after them.", "structure": {"cell": {"a": 4.199, "b": 6.052, "c": 12.562}, "sites": [["Fe", "2a", 0, 0, 0], ["Ru", "2d", 0.5, 0, 0.5], ["Ru", "4i", 0, 0, 0.3298], ["Ru", "4j", 0.5, 0, 0.1516], ["Al", "4h", 0, 0.2261, 0.5], ["Al", "8l", 0, 0.2619, 0.1728]], "relaxed_in": "r²SCAN", "starting_structure": "a calculated one from the Alexandria database"}, "values": {"sites": {"Fe": {"Vzz_1e21_V_per_m2": 3.11, "asymmetry": 0.71}, "Ru1": {"Vzz_1e21_V_per_m2": 9.51, "asymmetry": 0.04, "isotope": "101Ru", "quadrupole_coupling_size_MHz": 106, "highest_NQR_line_MHz": 31.7}, "Ru2": {"Vzz_1e21_V_per_m2": -0.56, "asymmetry": 0.77, "isotope": "101Ru", "quadrupole_coupling_size_MHz": 6.22, "highest_NQR_line_MHz": 1.71}, "Ru3": {"Vzz_1e21_V_per_m2": -2.12, "asymmetry": 0.28, "isotope": "101Ru", "quadrupole_coupling_size_MHz": 23.6, "highest_NQR_line_MHz": 6.97}, "Al1": {"Vzz_1e21_V_per_m2": 1.02, "asymmetry": 0.11, "Vzz_axis": "along a", "isotope": "27Al", "quadrupole_coupling_size_MHz": 3.62, "highest_NQR_line_MHz": 1.08}, "Al2": {"Vzz_1e21_V_per_m2": 1.0, "asymmetry": 0.2, "Vzz_axis": "along its bonds to Fe and Ru", "isotope": "27Al", "quadrupole_coupling_size_MHz": 3.54, "highest_NQR_line_MHz": 1.05}}}, "ground_state": {"method": "r²SCAN", "program": "dft", "energy_above_hull_meV_per_atom": 0, "magnetic_order": "antiferromagnetic"}, "notes_on_the_results": {"notes": ["By Löwdin's projections, Al1's p orbital along the axis of Vzz holds 0.73 electrons, and the two across it 0.74 each on average; Al2's p orbital along the axis of Vzz holds 0.73 electrons, and the two across it 0.72 each on average. These counts move charge from anions to cations, so they compare only between sites with like neighbours, and to about 0.03 electron. In our tests an imbalance of under 0.2 electron followed the gradient poorly.", "At Fe, Ru1, Ru2 and Ru3, a coarser mesh of k-points may change the gradient by up to a quarter, or by 0.04 × 10²¹ V/m² where it is small."]}, "run_times": {"this_property": ["r²SCAN single point with electric field gradients, 2 runs (24 atoms, spin-polarised): 43 s (256 k-points) and 69 s (576 k-points) on 16 vCPUs (AMD EPYC).", "r²SCAN single point (24 atoms, 256 k-points, spin-polarised): 57 s on 16 vCPUs (AMD EPYC).", "Together these used 45 vCPU-minutes."]}}